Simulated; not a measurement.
{"formula": "La2TiRh4Ge3", "space_group": "P-4m2", "property": "optical response and colour of a metal", "method": {"name": "r²SCAN", "program": "dft", "known_error": "In our tests on 21 metals, its reflectance near 633 nm missed the measured one by 4 percentage points in the median, but by 19 to 28 in copper, TiN and AuAl₂, and in an earlier test by 38 in VN."}, "notes": ["The spectrum is that of independent particles, without local fields or spin–orbit coupling. The free electrons' damping isn't calculated, but taken as 0.1 eV. The transitions between bands are smeared by 0.1 eV, and their lifetimes, which would smooth peaks and dips, are left out.", "A reflectance is a flat surface's at normal incidence, and the colour is that of its mirror reflection in daylight. They and ε are means over polarisations. The film is free-standing and has that mean ε, and the sunlight is AM1.5G. The sphere is far smaller than the wavelength, and a value for a range is a mean over photon energy. The dip is the lowest clear local minimum from 390 to 750 nm, and its place is only rough.", "r²SCAN misplaces the f levels of La, so the transitions from or to them are unreliable.", "The lowest plasmon is taken as the first energy at which ε₁ rises through zero with an ε₂ under 2, or under 5 if that zero is sharp. The strongest peak of energy loss can lie far higher. Over 8 eV ε₁ often grazes zero, so the plasmon can be many eV wide, and another zero could have counted. Its energy hasn't been tested against measurement."], "structure": {"cell": {"a": 4.187, "c": 10.648}, "sites": [["La", "2g", 0, 0.5, 0.254], ["Ti", "1a", 0, 0, 0], ["Rh", "1c", 0.5, 0.5, 0.5], ["Rh", "1d", 0, 0, 0.5], ["Rh", "2g", 0, 0.5, 0.8628], ["Ge", "1b", 0.5, 0.5, 0], ["Ge", "2g", 0, 0.5, 0.6246]], "relaxed_in": "r²SCAN", "starting_structure": "a calculated one from the Alexandria database"}, "values": {"unscreened_plasma_energy_of_free_electrons_eV": 2.83, "least_unscreened_plasma_energy_over_polarisations_eV": 1.79, "polarisation_of_plasmon_and_onset": "across c", "lowest_plasmon_eV": 14.75, "interband_onset_eV": null, "reflectance_percent": {"450 nm": 47, "550 nm": 50, "633 nm": 47, "650 nm": 47}, "permittivity_at_633_nm": {"ε1": 8.2, "ε2": 18}, "dip_in_reflectance": {"wavelength_nm": 650, "reflectance_percent": 47}, "interband_ε2": {"0.5 eV": 55, "0.75 eV": 45, "1 eV": 32, "1.25 eV": 27, "1.5 eV": 16, "2 eV": 19, "3 eV": 17, "5 eV": 8.2}, "colour_CIELAB": {"L*": 76, "a*": -1, "b*": 2, "C*": 2}, "sunlight_absorbed_by_an_opaque_piece_percent": 47, "daylight_through_a_10_nm_film_percent": 23, "width_of_hyperbolic_range_eV": 0.0, "absorption_of_a_small_sphere_in_water_um2_per_um3": {"400 to 700 nm": 13, "700 to 1350 nm": 5.9}, "mean_interband_ε2_from_800_to_2500_nm": 33}, "ground_state": {"method": "r²SCAN", "program": "dft", "energy_above_hull_meV_per_atom": 6, "magnetic_order": "none"}, "notes_on_the_results": {"notes": ["The free electrons' plasma energy is 2.83 eV (3.2 across c and 1.8 along c). The plasmon is given for light polarised across c, where the crystal conducts best. That polarisation's ε₁ first rises through zero at 0.77 eV, but with an ε₂ of 35 that is too damped to count as a plasmon. The lowest zero that is sharp, or has little loss, is the plasmon at 14.75 eV.", "Up to 8 eV, the mean ε₂ of the transitions between bands has a local peak of 21 at 2.2 eV. For light polarised across c, the ε₂ of the transitions between bands is already over 1 at 0.3 eV, the lowest energy that is looked at, so no onset is given. A clear window, in which it stays under 1 just above the plasmon, is looked for only where the plasmon lies under 5 eV.", "At 633 nm, depending on the polarisation, it reflects 48% across c and 45% along c, a contrast of 3 points.", "The absorption of a small sphere of it in water has no strong, clear peak between 0.5 and 5 eV, but rises to 60 μm² per μm³ by 5 eV. The sphere's plasmon needs ε₁ near −3.5 and a small ε₂.", "From 3.46 eV to 4.28 eV, ε₁ is negative for one polarisation and positive for another, and that is the widest of several such stretches. But to count as hyperbolic it has to be larger in size than ε₂ in both, and no such range is 0.05 eV wide. Within that stretch it comes nearest at 3.79 eV, where ε is −1.8 + 10i across c and 1.8 + 10i along c."]}, "run_times": {"this_property": ["r²SCAN single point with independent-particle optics (10 atoms, 324 k-points, 162-point k-mesh for the optics, 178 bands, k·p interpolation between the k-points): 2.3 min on 4 vCPUs (AMD EPYC)."]}}